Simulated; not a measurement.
{"formula": "CaRh2Sn2", "space_group": "P4/nmm", "property": "plasma frequency and Fermi velocity", "method": {"name": "r²SCAN", "program": "The DFT code and BoltzTraP2 26.3.1", "known_error": "In our tests on 28 metals, its plasma frequencies missed the measured ones by 13% in the median and were mostly too high, most of all in the magnets Fe and FeSn, at 1.7 and 2.6 times the measured."}, "notes": ["BoltzTraP2 interpolated the bands from 105 irreducible k-points. The sums over the Fermi surface are at 300 K, without spin–orbit coupling. The plasma frequency is Drude's, unscreened. All electrons are taken to have one mean free path λ, which isn't calculated. Correlations that make electrons heavier are left out."], "structure": {"origin_choice": 2, "cell": {"a": 4.451, "c": 10.752}, "sites": [["Ca", "2c", 0.25, 0.25, 0.2426], ["Rh", "2a", 0.75, 0.25, 0], ["Rh", "2c", 0.25, 0.25, 0.6324], ["Sn", "2b", 0.75, 0.25, 0.5], ["Sn", "2c", 0.25, 0.25, 0.8729]], "relaxed_in": "r²SCAN", "starting_structure": "a calculated one from the Alexandria database"}, "values": {"plasma_frequency_eV": 3.68, "rms_fermi_velocity_1e5_m_per_s": 4.88, "resistivity_times_mean_free_path_1e-16_ohm_m2": 18.8, "lowest_plasma_frequency_eV": 2.48, "highest_plasma_frequency_eV": 4.16, "resistivity_times_mean_free_path_along_best_axis_1e-16_ohm_m2": 14.7, "resistivity_times_mean_free_path_along_worst_axis_1e-16_ohm_m2": 41.9}, "ground_state": {"method": "r²SCAN", "program": "dft", "energy_above_hull_meV_per_atom": 0, "magnetic_order": "none"}, "notes_on_the_results": {"notes": ["The plasma frequency is 4.16 eV in the ab plane and 2.48 along c, with a root mean square of 3.68. On their own k-mesh, these sums have 0.47 states per eV and atom at the Fermi level.", "The resistivity times λ is 14.7 × 10⁻¹⁶ Ω m² in the ab plane and 41.9 along c, with a harmonic mean of 18.8."]}, "run_times": {"this_property": ["r²SCAN single point with band energies (10 atoms, 200 k-points, bands at 50 k-points): 18 s on 4 vCPUs (AMD EPYC).", "r²SCAN single point with band energies, 2 runs (10 atoms, 200 k-points): 11 s (bands at 105 k-points) and 20 s (bands at 320 k-points) on 16 vCPUs (AMD EPYC).", "BoltzTraP2, band interpolation and Boltzmann transport, 2 runs (10 atoms, 11 bands): 4 s (50 irreducible k-points) and 4 s (105 irreducible k-points) on 4 vCPUs (AMD EPYC).", "Together these used 10 vCPU-minutes."]}}